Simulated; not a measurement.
{"formula": "Y3AgZn8", "space_group": "R3m", "property": "plasma frequency and Fermi velocity", "method": {"name": "r²SCAN", "program": "The DFT code and BoltzTraP2 26.3.1", "known_error": "In our tests on 28 metals, its plasma frequencies missed the measured ones by 13% in the median and were mostly too high, most of all in the magnets Fe and FeSn, at 1.7 and 2.6 times the measured."}, "notes": ["BoltzTraP2 interpolated the bands from 728 irreducible k-points. The sums over the Fermi surface are at 300 K, without spin–orbit coupling. The plasma frequency is Drude's, unscreened. All electrons are taken to have one mean free path λ, which isn't calculated. Correlations that make electrons heavier are left out."], "structure": {"cell": {"a": 5.317, "c": 26.419}, "sites": [["Y", "3a", 0, 0, 0], ["Y", "3a", 0, 0, 0.1267], ["Y", "3a", 0, 0, 0.5103], ["Ag", "3a", 0, 0, 0.6297], ["Zn", "3a", 0, 0, 0.3152], ["Zn", "3a", 0, 0, 0.8173], ["Zn", "9b", 0.1659, 0.8341, 0.399], ["Zn", "9b", 0.1662, 0.8338, 0.9]], "relaxed_in": "r²SCAN", "starting_structure": "a calculated one from the Alexandria database"}, "values": {"plasma_frequency_eV": 3.3, "rms_fermi_velocity_1e5_m_per_s": 4.08, "resistivity_times_mean_free_path_1e-16_ohm_m2": 19.7, "lowest_plasma_frequency_eV": 2.95, "highest_plasma_frequency_eV": 3.46, "resistivity_times_mean_free_path_along_best_axis_1e-16_ohm_m2": 17.7, "resistivity_times_mean_free_path_along_worst_axis_1e-16_ohm_m2": 25.4}, "ground_state": {"method": "r²SCAN", "program": "dft", "energy_above_hull_meV_per_atom": 74, "magnetic_order": "none"}, "notes_on_the_results": {"notes": ["The plasma frequency is 3.46 eV in the ab plane and 2.95 along c, with a root mean square of 3.30. On their own k-mesh, these sums have 0.45 states per eV and atom at the Fermi level.", "The resistivity times λ is 17.7 × 10⁻¹⁶ Ω m² in the ab plane and 25.4 along c, with a harmonic mean of 19.7."]}, "run_times": {"this_property": ["r²SCAN single point with band energies (12 atoms, 242 k-points, bands at 48 k-points): 35 s on 4 vCPUs (AMD EPYC).", "r²SCAN single point with band energies, 6 runs (12 atoms, 242 k-points): from 15 s (bands at 132 k-points) to 57 s (bands at 728 k-points) on 16 vCPUs (AMD EPYC), summing to 3.4 min.", "BoltzTraP2, band interpolation and Boltzmann transport, 4 runs (12 atoms, 7 bands): from 4 s (48 irreducible k-points) to 7 s (728 irreducible k-points) on 4 vCPUs (AMD EPYC), summing to 19 s.", "Together these used 58 vCPU-minutes."]}}